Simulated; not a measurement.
{"formula": "CaLaAgTe3", "space_group": "P2_1/m", "property": "spin–orbit splittings at the band edges", "method": {"name": "r²SCAN with spin–orbit coupling", "program": "dft", "known_error": "In our tests on 11 semiconductors with no atom heavier than tellurium, r²SCAN's split-off energies were typically 5% under the measured ones (in Carrier and Wei, arXiv:cond-mat/0403409), while its gaps are usually too narrow, and its spin splittings have had only one test against measurement (Sakano et al., arXiv:1205.3005)."}, "notes": ["The bands, and so the gap, were made self-consistent with spin–orbit coupling, with no atom moved.", "The crystal has an inversion, which with time reversal keeps every level twofold, so no band's spins are split.", "Coordinates of k are in the reciprocal axes of the conventional cell.", "The remaining notes are on the crystal's structure and ground state.", "r²SCAN+rVV10 puts Cu's and Ag's filled d levels too high, so such a compound's gap is typically 0.6 to 1.1 eV too narrow, and can close.", "With spin–orbit coupling a gap in r²SCAN+rVV10 is usually too narrow, so it needn't be nearer the real one than the gap without."], "caution": "Some of these results are doubtful; see the notes after them.", "structure": {"cell": {"a": 8.944, "b": 4.37, "c": 9.805, "beta": 102.97}, "sites": [["Ag", "2e", 0.0803, 0.25, 0.0794], ["Ca", "2e", 0.6685, 0.25, 0.6651], ["La", "2e", 0.1865, 0.25, 0.7419], ["Te", "2e", 0.0867, 0.25, 0.3697], ["Te", "2e", 0.5815, 0.25, 0.3374], ["Te", "2e", 0.7459, 0.25, 0.9963]], "relaxed_in": "r²SCAN+rVV10", "starting_structure": "a calculated one from the Alexandria database"}, "values": {"r²SCAN_gap_without_the_coupling_eV": 0.99, "r²SCAN_gap_with_the_coupling_eV": 0.8, "valence_top_at": "Γ", "conduction_bottom_at": "zone-boundary point k = (0, 0, 0.5)", "valence_spin_splitting_meV": 0, "valence_spin_splitting_coefficient_α_eV_Å": 0, "conduction_spin_splitting_meV": 0, "conduction_spin_splitting_coefficient_α_eV_Å": 0}, "ground_state": {"method": "r²SCAN+rVV10", "program": "dft", "energy_above_hull_meV_per_atom": 21, "magnetic_order": "none"}, "notes_on_the_results": {"notes": ["Without the coupling, the valence edge at Γ has three levels within 450 meV. With it, the second pair of levels there lies 239 meV lower than the first, and the third 773 meV lower. The closest fit to one threefold level has a split-off energy of 536 meV. That doesn't count as a value, since levels so far apart may be unrelated, and fit by chance.", "Without the coupling, the conduction edge isn't a threefold level that lies clear of the other bands, so it gets no split-off energy."]}, "run_times": {"this_property": ["r²SCAN single point, 2 runs (12 atoms): 14 s (24 k-points) and 23 s (100 k-points) on 4 vCPUs (AMD EPYC).", "r²SCAN single point with band energies, 2 runs (12 atoms, 72 k-points): 11 s (bands at 33 k-points) and 19 s (bands at 124 k-points) on 16 vCPUs (AMD EPYC).", "r²SCAN single point with band energies (12 atoms, 72 k-points, bands at 22 k-points): 20 s on 4 vCPUs (AMD EPYC).", "r²SCAN+SOC single point with band energies (12 atoms, 36 k-points, with a search for the band edges over many further k-points): 20 s on 16 vCPUs (AMD EPYC).", "Together these used 17 vCPU-minutes."]}}